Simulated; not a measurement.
{"formula": "CsTlPdCl4", "space_group": "Pmmm", "property": "refractive index and optical absorption", "method": {"name": "r²SCAN+rVV10 by independent particles, moved to HSE06's gap, without excitons, local fields, phonons or spin–orbit coupling", "program": "dft", "known_error": "In our tests on 54 crystals with direct gaps over 1.2 eV, it missed the refractive index measured below the gap by 3% on average, while Abbe numbers were about a quarter too high, and absorption near the edge was often only half the measured."}, "notes": ["If p, d or f levels of Tl form a band edge, spin–orbit coupling mixes them, which can brighten a weak or forbidden transition, though not one that parity forbids, and can shrink the spread between polarisations.", "If this gap lies between the filled and the empty d levels of Pd, excitations within that shell can absorb light far below it.", "The onsets share the error of HSE06's gap. We have no test on such crystals, and in our tests on nine compounds of Pd, Pt or Ir without moments, none an oxide, fluoride or chloride, HSE06 missed the measured gap by 0.3 eV on average, either way.", "In our tests on five halides of Tl or Pb, HSE06's gap with the coupling was 0.4 to 1.0 eV narrower than the measured one.", "Coordinates of k are in the reciprocal axes of the conventional cell.", "The remaining notes are on the crystal's structure and ground state.", "In our tests on compounds of Rh, Ir, Pd, Pt or Au with oxygen or a halogen, the gap in r²SCAN+rVV10 was typically 30 to 50% narrower than HSE06's, which may itself be too wide."], "values": {"refractive_index_at_long_wavelengths": 1.83, "electronic_permittivity": 3.34, "refractive_index_at_589_nm": 1.88, "refractive_index_at_589_nm_by_polarisation": {"along a": 1.76, "along b": 1.95, "along c": 1.92}, "birefringence_at_long_wavelengths": 0.159, "birefringence_at_589_nm": 0.188, "abbe_number": 23, "onset_of_direct_absorption_at_1_per_μm_eV": 4.21, "onset_above_band_gap_eV": 1.43, "onset_of_direct_absorption_at_10_per_μm_eV": 4.54, "direct_absorption_at_589_nm_per_μm": 0, "efficiency_of_an_ideal_solar_cell_0.5_μm_thick_by_direct_absorption_percent": 0.6}, "structure": {"cell": {"a": 4.326, "b": 7.014, "c": 7.562}, "sites": [["Cs", "1a", 0, 0, 0], ["Tl", "1g", 0, 0.5, 0.5], ["Pd", "1d", 0.5, 0, 0.5], ["Cl", "4v", 0.5, 0.2353, 0.285]], "relaxed_in": "r²SCAN+rVV10", "starting_structure": "a calculated one from the Open Quantum Materials Database"}, "ground_state": {"method": "r²SCAN+rVV10", "program": "dft", "energy_above_hull_meV_per_atom": 26, "magnetic_order": "none"}, "notes_on_the_results": {"notes": ["Every transition is moved up by 1.13 eV, which makes the least direct gap 2.91 eV, as in HSE06. The band gap in HSE06 is 2.78 eV, and without phonons nothing is absorbed between the two.", "The transition across r²SCAN+rVV10's least direct gap, at a point near k = (0.24, 0.5, 0.5), is forbidden or nearly so: its Kane energy 2|p|²/m is under 0.01 eV. The first transition at that point whose mean Kane energy is 1 eV or more lies 2.55 eV higher.", "Direct absorption that is under 1 per μm, but can still matter in a thick piece, begins at the least direct gap of 2.91 eV.", "Some polarisation reaches 1 per μm at 3.76 eV, and at 5.66 eV all of them do, a spread of 1.90 eV. By axis, it is first reached at 5.66 eV along a, 4.22 eV along b and 3.76 eV along c.", "Up to 10 eV, the mean ε₂, smoothed by 0.1 eV, has peaks of 1.7 at 4.8 eV, 3.9 at 6.4 eV and 3.8 at 7.8 eV.", "Sunlight (AM1.5G) offers 3.3 mA/cm² above the band gap of 2.78 eV, of which a film 500 nm thick on a mirror, with no reflection at its front, absorbs 0.3 by direct transitions. With only the radiative loss of a perfect absorber with that gap, a film's efficiency would be 0.6%."]}, "run_times": {"this_property": ["HSE06 single point with band energies (7 atoms, 54 k-points, bands at 7 k-points): 7 s on 16 vCPUs (AMD EPYC).", "r²SCAN+rVV10 single point with independent-particle optics (7 atoms, 72 k-points, 36-point k-mesh for the optics, 80 bands, k·p interpolation between the k-points): 57 s on 4 vCPUs (Intel Xeon).", "r²SCAN+rVV10 single point with independent-particle optics (7 atoms, 72 k-points, 1 k-point for the optics, 20 empty bands): 26 s on 4 vCPUs (Intel Xeon).", "Together these used 7.4 vCPU-minutes."]}}